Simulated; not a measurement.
{"formula": "Pt5As", "space_group": "C2/m", "property": "plasma frequency and Fermi velocity", "method": {"name": "r²SCAN", "program": "The DFT code and BoltzTraP2 26.3.1", "known_error": "In our tests on 28 metals, its plasma frequencies missed the measured ones by 13% in the median and were mostly too high, most of all in the magnets Fe and FeSn, at 1.7 and 2.6 times the measured."}, "notes": ["BoltzTraP2 interpolated the bands from 2414 irreducible k-points. The sums over the Fermi surface are at 300 K, without spin–orbit coupling. The plasma frequency is Drude's, unscreened. All electrons are taken to have one mean free path λ, which isn't calculated. Correlations that make electrons heavier are left out."], "values": {"plasma_frequency_eV": 3.36, "rms_fermi_velocity_1e5_m_per_s": 3.22, "resistivity_times_mean_free_path_1e-16_ohm_m2": 15.1, "lowest_plasma_frequency_eV": 3.1, "highest_plasma_frequency_eV": 3.6, "resistivity_times_mean_free_path_along_best_axis_1e-16_ohm_m2": 13.8, "resistivity_times_mean_free_path_along_worst_axis_1e-16_ohm_m2": 16.8}, "structure": {"cell": {"a": 5.6, "b": 7.672, "c": 8.723, "beta": 96.65}, "sites": [["Pt", "4g", 0, 0.1841, 0], ["Pt", "4i", 0.2576, 0, 0.5087], ["Pt", "4i", 0.36, 0, 0.855], ["Pt", "8j", 0.0362, 0.2379, 0.6751], ["As", "4i", 0.2236, 0, 0.2114]], "relaxed_in": "r²SCAN", "starting_structure": "a calculated one from the Alexandria database"}, "ground_state": {"method": "r²SCAN", "program": "dft", "energy_above_hull_meV_per_atom": 74, "magnetic_order": "none"}, "notes_on_the_results": {"notes": ["The plasma frequency is 3.60 eV along [10−1], 3.37 along b and 3.10 at 26° from [101], with a root mean square of 3.36. On their own k-mesh, these sums have 0.65 states per eV and atom at the Fermi level.", "The resistivity times λ is 13.8 × 10⁻¹⁶ Ω m² at 4° from [10−1], 15.0 along b and 16.8 at 27° from the normal to the bc plane, with a harmonic mean of 15.1."]}, "run_times": {"this_property": ["r²SCAN single point with band energies, 9 runs (12 atoms, 252 k-points): from 10 s (bands at 114 k-points) to 85 s (bands at 860 k-points) on 16 vCPUs, summing to 5.9 min.", "BoltzTraP2, band interpolation and Boltzmann transport, 4 runs (12 atoms, 10 bands): from 4 s (114 irreducible k-points) to 29 s (2,414 irreducible k-points) on 4 vCPUs (AMD EPYC), summing to 44 s.", "Together these used 97 vCPU-minutes."]}}